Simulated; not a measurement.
{"formula": "YNiBC", "space_group": "P4/nmm", "property": "plasma frequency and Fermi velocity", "method": {"name": "r²SCAN", "program": "The DFT code and BoltzTraP2 26.3.1", "known_error": "In our tests on 28 metals, its plasma frequencies missed the measured ones by 13% in the median and were mostly too high, most of all in the magnets Fe and FeSn, at 1.7 and 2.6 times the measured."}, "notes": ["BoltzTraP2 interpolated the bands from 195 irreducible k-points. The sums over the Fermi surface are at 300 K, without spin–orbit coupling. The plasma frequency is Drude's, unscreened. All electrons are taken to have one mean free path λ, which isn't calculated. Correlations that make electrons heavier are left out."], "structure": {"origin_choice": 2, "cell": {"a": 3.574, "c": 7.537}, "sites": [["Y", "2c", 0.25, 0.25, 0.3343], ["Ni", "2a", 0.75, 0.25, 0], ["B", "2c", 0.25, 0.25, 0.8562], ["C", "2c", 0.25, 0.25, 0.6582]], "relaxed_in": "r²SCAN", "starting_structure": "a calculated one from the Materials Project"}, "values": {"plasma_frequency_eV": 3.37, "rms_fermi_velocity_1e5_m_per_s": 5.71, "resistivity_times_mean_free_path_1e-16_ohm_m2": 26.4, "lowest_plasma_frequency_eV": 3.26, "highest_plasma_frequency_eV": 3.43, "resistivity_times_mean_free_path_along_best_axis_1e-16_ohm_m2": 26.4, "resistivity_times_mean_free_path_along_worst_axis_1e-16_ohm_m2": 26.4}, "ground_state": {"method": "r²SCAN", "program": "dft", "energy_above_hull_meV_per_atom": 0, "magnetic_order": "none"}, "notes_on_the_results": {"notes": ["The plasma frequency is 3.43 eV in the ab plane and 3.26 along c, with a root mean square of 3.37.", "The resistivity times λ is 26.4 × 10⁻¹⁶ Ω m² in the ab plane and 26.4 along c, with a harmonic mean of 26.4."]}, "run_times": {"this_property": ["r²SCAN single point with band energies, 2 runs (8 atoms, 486 k-points): 10 s (bands at 84 k-points) and 13 s (bands at 195 k-points) on 4 vCPUs (AMD EPYC).", "r²SCAN single point with band energies (8 atoms, 486 k-points, bands at 320 k-points): 6 s on 16 vCPUs (AMD EPYC).", "BoltzTraP2, band interpolation and Boltzmann transport, 2 runs (8 atoms, 6 bands): 6 s (195 irreducible k-points) and 7 s (84 irreducible k-points) on 4 vCPUs (AMD EPYC).", "Together these used 4.0 vCPU-minutes."]}}